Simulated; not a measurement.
{"material": "amorphous Ga₅₁Si₂₉W₂₀ oxide", "nominal_atomic_percent": {"Ga": 17.32, "O": 66.04, "Si": 9.85, "W": 6.79}, "how_its_cells_were_made": "The learned potential PET-MAD-S 1.6 cooled 6 melts of about 102 atoms (starting temperature 3600 to 4300 K) at 80 to 94 K/ps, with its pressure corrected to DFT's, to 45% of their starting temperature, and then to 300 K in a few ps. VASP, in r²SCAN+rVV10 without spin, then relaxed each glass's atoms and volume at 0 K. Springs kept the hot anions from pairing. So fast a quench leaves more disorder than a real glass has, and the composition may really crystallise or unmix.", "cell": "Number 1 of 6. One cell's values scatter about the glass's.", "atoms_in_the_cell": {"Ga": 18, "O": 68, "Si": 10, "W": 7}, "structure": {"method": "A learned potential's quench, last relaxed in r²SCAN+rVV10 by our DFT code.", "cubic_cell_side_angstrom": 11.552, "positions_angstrom": {"Ga": [[5.23, 2.25, 3.75], [1.2, 4.59, 5.26], [9.09, 5.47, 1.65], [6.56, 4.72, 11.44], [0.0, 6.85, 7.38], [4.09, 9.28, 10.83], [3.43, 5.99, 0.13], [2.83, 6.67, 3.21], [2.61, 5.64, 7.55], [9.15, 4.32, 6.85], [7.62, 7.77, 9.76], [0.44, 7.03, 1.21], [10.02, 11.2, 11.17], [5.55, 8.2, 3.96], [10.75, 1.85, 5.5], [5.16, 6.66, 9.22], [5.68, 5.59, 2.5], [1.07, 0.81, 1.22]], "O": [[9.61, 2.68, 6.51], [10.95, 10.23, 9.94], [7.79, 4.94, 5.86], [2.42, 11.06, 2.06], [4.12, 7.45, 10.62], [9.82, 1.33, 3.84], [6.9, 8.29, 11.45], [9.23, 6.93, 9.61], [6.96, 8.95, 2.79], [1.41, 10.05, 6.8], [9.27, 3.67, 2.36], [0.12, 6.58, 11.07], [10.87, 0.54, 0.91], [5.33, 2.9, 5.62], [1.76, 8.78, 9.26], [5.04, 4.13, 3.42], [4.14, 5.53, 8.39], [2.71, 4.05, 6.48], [4.56, 7.09, 2.78], [9.07, 7.39, 1.37], [7.25, 5.31, 1.54], [4.8, 5.7, 5.8], [8.98, 6.19, 3.86], [9.19, 4.91, 11.4], [9.33, 0.09, 7.87], [1.46, 11.54, 8.94], [11.25, 0.27, 6.1], [8.51, 0.59, 10.38], [10.92, 5.83, 2.29], [2.3, 4.91, 10.77], [2.61, 5.06, 4.08], [2.1, 8.12, 3.93], [1.37, 6.23, 6.27], [11.0, 4.91, 4.85], [11.16, 7.53, 4.39], [4.39, 9.75, 3.72], [1.26, 6.19, 8.74], [3.89, 0.84, 9.55], [4.9, 5.1, 0.72], [6.41, 7.77, 8.25], [7.35, 9.91, 7.07], [7.15, 2.27, 3.66], [8.88, 10.13, 0.81], [6.45, 0.57, 8.62], [1.91, 1.33, 11.26], [5.05, 0.79, 2.62], [2.23, 6.55, 1.45], [3.35, 2.43, 4.17], [2.04, 0.32, 4.86], [1.2, 1.82, 2.69], [4.81, 9.81, 0.99], [5.28, 10.08, 9.69], [2.75, 10.46, 10.98], [6.55, 6.52, 4.01], [0.23, 8.6, 2.06], [11.06, 8.53, 7.75], [6.66, 6.0, 10.1], [7.94, 7.56, 6.01], [6.0, 0.64, 11.16], [8.29, 9.54, 9.55], [0.32, 10.03, 4.31], [5.52, 8.52, 5.75], [7.12, 3.01, 11.11], [8.54, 4.12, 8.77], [11.33, 4.4, 9.82], [0.85, 2.7, 5.06], [10.26, 5.58, 7.65], [8.05, 1.21, 1.26]], "Si": [[1.88, 1.77, 4.13], [7.4, 1.45, 11.28], [0.89, 10.92, 5.54], [5.32, 0.15, 9.75], [0.95, 5.51, 10.19], [6.76, 8.42, 6.74], [10.6, 6.12, 3.89], [7.79, 6.28, 5.0], [0.6, 8.62, 3.64], [2.47, 0.29, 10.18]], "W": [[0.62, 9.83, 8.57], [9.63, 5.17, 9.67], [4.14, 10.78, 2.32], [8.65, 2.08, 2.76], [7.92, 8.74, 1.28], [7.92, 10.95, 8.49], [4.17, 4.21, 5.24]]}}, "density": {"method": "The volume that VASP's r²SCAN+rVV10 gave after the learned potential's quench.", "known_error": "It was 4% from the measured density (root mean square) in 45 oxide glasses and dense films.", "g_per_cm3": 4.21}, "thermal_conductivity": {"method": "Calculated by the harmonic theory of Allen and Feldman, in r²SCAN+rVV10 without spin, by our plane-wave PAW DFT code. That relaxed the cell's atoms again at its volume, to 0.003 eV/Å, and found its force constants by perturbation theory, at 500 eV and Γ. They were interpolated to 4×4×4 wavevectors, with the long-ranged forces of the Born charges. A mode's diffusivity sums its couplings to the others by the heat flux, and we gave that sum's delta function a Gaussian's standard deviation of 1.2 meV, which is four spacings of the lower half of the modes. The modes have Bose–Einstein statistics, and the structure is frozen at every temperature. Anharmonicity, the long free paths of sound waves, any electrons' heat and a film's interfaces are left out.", "known_error": "It usually reads low, and it failed its check on films. For about 55 bulk oxide glasses at room temperature, it gave a median 0.8 of the measured value, and 0.65 to 1.1 for eight in ten. About a quarter of those were measured as diffusivities, which we multiplied by our own heat capacities. For 19 oxide and nitride films the median was 0.8 too, but that range was 0.5 to 1.6, and it predicted the changes between one laboratory's films no better than assuming none. In–Zn and In–Ga–Zn oxides read 0.45 to 0.75, and no oxide of Hf or Zr could be checked. Other temperatures are nearly unchecked, and the cold values can be much lower still, as Si₃N₄'s was at 100 K.", "at_300_k_w_per_m_k": 0.506, "along_x_y_and_z_at_300_k_w_per_m_k": [0.537, 0.467, 0.514], "by_temperature_w_per_m_k": {"100 K": 0.299, "150 K": 0.385, "200 K": 0.439, "250 K": 0.477, "300 K": 0.506, "400 K": 0.545, "500 K": 0.569, "600 K": 0.584}}, "dielectric_response": {"method": "Perturbation theory in r²SCAN+rVV10 by our DFT code, on a shifted 2×2×2 mesh, with the ions' part from the harmonic modes at Γ. One soft mode can dominate that part in a cell.", "known_error": "These weren't themselves checked against measurements. In 356 oxide cells both constants were a median 2% above those of a method in VASP, whose static constant erred by about 25% against measured oxides. That one was 1.6 to 1.8 times too high for five of nine films with much La or Zr, and only 0.4 to 0.6 of the four highest measured constants, those of Nb₂O₅, SrTa₂O₆, LaLuO₃ and a bismuth borate.", "electronic_dielectric_constant": 2.82, "static_dielectric_constant": 6.7, "mean_born_charges_e": {"Ga": 2.96, "O": -1.71, "Si": 3.24, "W": 4.41}}, "run_times": ["r²SCAN+rVV10 relaxation, perturbation theory with a field and Allen–Feldman sums in our DFT code (103 atoms): 824 s on 16 vCPUs (AMD EPYC)."]}